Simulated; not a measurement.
{"material": "Cmcm BaPd(010) on P6₃/mcm Ti₅Si₃(10-10)", "family": "joints between two conductors", "design": {"substrate": "Ti5Si3", "film": "BaPd", "fit": 1}, "method": "One abrupt interface between two stoichiometric slabs in vacuum, at 0 K, with the film strained to the substrate. Indices are on the axes of each space group's standard setting. Each crystal was relaxed beforehand in r²SCAN+rVV10 in VASP. The learned potential PET-MAD ranked its faces and endings, and with D3 chose the arrangement, and but for magnetic metals and some other magnets set the film's thinning and inner displacements and each slab's far face, which DFT holds as they are. r²SCAN+rVV10 in our DFT code (PAW, 480 eV, dipole correction) relaxed up to 6 Å on each side of the interface, and the same atoms of each slab alone, for up to three pairs of endings. The values are those of the pair with the highest work of separation less the cost of its two cuts, which is the potential's less what the bare slabs gain in DFT.", "check_against_measurements": {"summary": "The works were compared with published values for 30 pairs. The 6 pairs of solid elements, whose values rest on estimated surface energies, were 0.27 J/m² off (root mean square), but the 24 of a metal on a carbide, nitride or boride, mostly measured as liquid drops and then raised by 28% (the median by which the solid metals' calculated surface energies exceed their liquids' measured surface tensions), were 1.3 J/m² too high on average, and their differences hardly beat predicting none (1.15 against 1.26 J/m²). The work functions of 41 faces, nearly all of elements, were 0.31 eV off, and 0.11 eV too low on average. Works between other compounds, and the distance, are unchecked. About a fifth of the library was added after this comparison: most of its magnets, ordered alloys and semimetals, every crystal of over 24 atoms, and those with Pr, Nd or a noble gas.", "properties": {"work of separation": {"bar": "missed, with an error in a change of 1.18 J/m², against a bar of 0.45 and 1.44 for predicting no change", "least_change_taken_as_resolved": "1.45 J/m²"}, "contact potential": {"bar": "missed, with an error in a change of 0.41 eV, against a bar of 0.30 and 0.82 for predicting no change", "least_change_taken_as_resolved": "0.45 eV"}}}, "warnings": ["Nothing tests how far the two crystals would react in time, or whether this interface could be grown. Other faces, endings or oxygen contents can give very different values."], "caution": "Some of these results are doubtful; see the notes after them.", "substrate": {"formula": "Ti5Si3", "space_group": "P6_3/mcm", "lattice_lengths_A": [7.44, 7.44, 5.104], "face": "(10-10)", "cells_in_the_ending": 1, "outer_planes_before_relaxing": "Ti₂, Ti₂ at 0.5 Å, Si₂ at 0.9 Å, Si₂ at 2.3 Å", "on_the_relaxed_bare_face": "each element's outermost atom lies at a depth of 0.0 Å for Ti and 0.6 Å for Si", "bare_work_function_eV": 3.66}, "film": {"formula": "BaPd", "space_group": "Cmcm", "lattice_lengths_A": [4.395, 11.812, 4.611], "face": "(010)", "cells_in_the_ending": 1, "outer_planes_before_relaxing": "Ba, Pd at 0.8 Å, Pd at 2.5 Å", "on_the_relaxed_bare_face": "each element's outermost atom lies at a depth of 0.0 Å for Ba and 1.0 Å for Pd", "note": "The lattice lengths are the unstrained crystal's, and the bare levels the strained film's.", "bare_work_function_eV": 2.05}, "fit": "6 cells of BaPd(010) on 3 of Ti₅Si₃(10-10), with [001] along [1-213], in 113.9 Å² and 144 atoms; the film is strained by −1.5% and −4.9% in the plane and +4.6% along its normal", "values": {"work_of_separation_J_per_m2": 1.67, "shortest_distance_across_A": 2.56, "contact_potential_eV": -1.61}, "standard_errors": {}, "definitions": {"work_of_separation_J_per_m2": "The energy to part the interface into two relaxed slabs, with the film still strained.", "shortest_distance_across_A": "The shortest distance between an atom of the substrate and one of the film.", "contact_potential_eV": "The film's work function less the substrate's, on the bare faces that join."}, "search": ["the learned potential PET-MAD, with D3's dispersion, relaxed 30 placings of 3 pairs of endings, and has a work of separation of 1.74 J/m² for this one", "Ti₅Si₃ ends, before relaxing and in one cell of its face, in Ti₂, Ti₂ at 0.5 Å, Si₂ at 0.9 Å, Si₂ at 2.3 Å", "BaPd ends, before relaxing and in one cell of its face, in Ba, Pd at 0.8 Å, Pd at 2.5 Å"], "other_endings": ["in the same DFT with Ti₅Si₃ ending in Si₂, Ti₂ at 0.4 Å, Ti₂ at 0.9 Å, Ti₂Si₂ at 2.5 Å, which ranks 0.06 J/m² behind: contact potential −2.61 eV and work of separation 1.58 J/m², with a bare work function of 4.66 eV for Ti₅Si₃ and Pd–Si nearest across (its joined cell's furthest atom, of Pd, moved 1.87 Å; less sure, for a rearranged joined cell and a slab that may have changed form)", "in the same DFT with Ti₅Si₃ ending in Ti₂Si₂, Ti₂ at 1.6 Å, Ti₂ at 2.1 Å, Si₂ at 2.5 Å, which ranks 0.45 J/m² behind: contact potential −1.93 eV and work of separation 1.22 J/m², with a bare work function of 3.98 eV for Ti₅Si₃ and Pd–Si nearest across (its joined cell's furthest atom, of Pd, moved 1.37 Å; less sure, for a rearranged joined cell)"], "bonding": "shortest distance across 2.56 Å (Pd–Ti, the film's atom first); contacts within 1.17 times their covalent radii and 0.7 Å of both atoms' shortest: Pd–Ti 11.4 per nm² at 2.56–2.98 Å, Ba–Ti 5.3 per nm² at 3.18–3.58 Å, Ba–Si 5.3 per nm² at 3.35–3.69 Å", "structure": {"cell_A": [[5.104, 7.44, 0.0], [-10.207, 7.44, 0.0], [0.0, 0.0, 38.4]], "symbols": "Ti Ti Si Si Ti Ti Ti Ti Si Si Si Si Ti Ti Ti Ti Ti Ti Si Si Ti Ti Ti Ti Si Si Si Si Ti Ti Ti Ti Ti Ti Si Si Ti Ti Ti Ti Si Si Si Si Ti Ti Ti Ti Ti Ti Si Si Ti Ti Ti Ti Si Si Si Si Ti Ti Ti Ti Ti Ti Si Si Ti Ti Ti Ti Si Si Si Si Ti Ti Ti Ti Ti Ti Si Si Ti Ti Ti Ti Si Si Si Si Ti Ti Ti Ti Ba Pd Pd Ba Ba Pd Pd Ba Ba Pd Pd Ba Ba Pd Pd Ba Ba Pd Pd Ba Ba Pd Pd Ba Ba Pd Pd Ba Ba Pd Pd Ba Ba Pd Pd Ba Ba Pd Pd Ba Ba Pd Pd Ba Ba Pd Pd Ba", "substrate_atoms": 96, "positions_from_the_learned_potential_A": [[-1.28, 9.36, 7.77], [-3.82, 12.97, 7.77], [-1.27, 11.97, 7.67], [-3.84, 10.36, 7.66], [-6.38, 6.5, 9.25], [-3.83, 8.38, 9.25], [-5.1, 11.16, 9.82], [-2.55, 11.16, 9.81], [-3.83, 13.43, 10.2], [-1.28, 8.89, 10.2], [-6.38, 5.18, 11.57], [-3.83, 9.69, 11.57], [5.1, 7.44, 11.97], [-7.65, 7.44, 11.96], [-3.83, 12.09, 12.48], [-1.28, 10.23, 12.48], [-6.39, 5.59, 14.07], [-3.82, 9.31, 14.09], [-1.27, 8.24, 14.09], [-8.93, 6.65, 14.09], [-1.27, 10.23, 15.68], [-3.83, 12.1, 15.68], [-5.1, 7.45, 16.27], [-2.56, 7.43, 16.24], [-3.82, 9.72, 16.59], [-6.42, 5.2, 16.56], [-1.32, 8.87, 18.08], [-3.76, 13.46, 18.04], [-5.03, 11.21, 18.35], [-2.53, 11.18, 18.4], [-3.92, 8.43, 18.82], [-6.29, 6.57, 18.79], [-6.39, 9.36, 7.77], [1.28, 5.53, 7.77], [-6.37, 11.97, 7.67], [1.26, 2.92, 7.66], [3.83, 6.5, 9.25], [-8.93, 8.38, 9.25], [-0.0, 3.72, 9.82], [2.55, 3.72, 9.81], [1.28, 5.99, 10.2], [-6.38, 8.89, 10.2], [-6.38, 12.62, 11.57], [1.28, 2.25, 11.57], [-0.0, 7.44, 11.97], [2.55, 7.44, 11.96], [1.28, 4.65, 12.48], [-6.38, 10.23, 12.48], [-6.38, 13.02, 14.09], [1.28, 1.87, 14.07], [-6.36, 8.25, 14.09], [1.27, 6.64, 14.09], [-6.38, 10.26, 15.65], [1.27, 4.67, 15.68], [-10.2, 7.44, 16.25], [-7.65, 7.48, 16.23], [1.28, 2.3, 16.54], [-6.36, 12.62, 16.6], [-6.37, 8.97, 18.0], [1.32, 6.01, 18.05], [-0.03, 3.72, 18.31], [2.53, 3.73, 18.32], [-8.91, 8.45, 18.73], [3.89, 6.41, 18.89], [-1.28, 1.92, 7.77], [-3.82, 5.53, 7.77], [-1.27, 4.53, 7.67], [-3.84, 2.92, 7.66], [-1.27, 6.5, 9.25], [1.27, 8.38, 9.25], [-0.0, 11.16, 9.82], [-2.55, 3.72, 9.81], [-3.83, 5.99, 10.2], [-1.28, 1.45, 10.2], [-1.28, 5.18, 11.57], [1.28, 9.69, 11.57], [-5.1, 7.44, 11.97], [-2.55, 7.44, 11.96], [-3.83, 4.65, 12.48], [-1.28, 2.79, 12.48], [-1.28, 5.58, 14.06], [1.28, 9.29, 14.08], [3.83, 8.23, 14.09], [-3.83, 6.64, 14.09], [-1.28, 2.76, 15.68], [-3.85, 4.63, 15.67], [-0.01, 7.43, 16.26], [2.55, 7.42, 16.23], [1.31, 9.67, 16.57], [-1.29, 5.14, 16.52], [-1.33, 1.41, 18.05], [-3.83, 5.97, 18.08], [-0.02, 11.14, 18.14], [-2.55, 3.71, 18.33], [1.17, 8.43, 18.88], [-1.26, 6.41, 18.69], [-1.79, 4.8, 30.74], [1.19, 5.42, 29.75], [-0.09, 3.55, 28.15], [-0.52, 6.65, 27.28], [-0.11, 3.55, 24.39], [-0.47, 6.83, 23.96], [-1.46, 4.55, 20.59], [-2.13, 7.69, 21.43], [0.76, 8.52, 30.74], [-1.36, 1.7, 29.75], [2.46, 7.27, 28.15], [-3.07, 2.93, 27.28], [2.47, 7.33, 24.68], [-3.18, 2.9, 23.81], [0.74, 8.63, 21.8], [-4.71, 4.25, 21.25], [-5.19, 7.28, 30.74], [-2.21, 7.9, 29.75], [-3.49, 6.03, 28.15], [-3.92, 9.13, 27.28], [-3.46, 6.04, 24.59], [-4.01, 9.12, 23.42], [-5.28, 7.26, 21.27], [-6.25, 10.13, 21.36], [-2.64, 11.0, 30.74], [-4.77, 4.18, 29.75], [-0.94, 9.75, 28.15], [-6.47, 5.41, 27.28], [-1.06, 9.88, 24.48], [-6.3, 5.67, 23.71], [-3.32, 10.38, 20.72], [-8.34, 6.14, 21.32], [-8.59, 9.76, 30.74], [-5.62, 10.38, 29.75], [-6.9, 8.51, 28.15], [-7.32, 11.61, 27.28], [-6.95, 8.51, 24.58], [2.92, 4.33, 23.93], [1.09, 2.79, 20.56], [1.23, 5.69, 21.38], [-6.04, 13.48, 30.74], [-8.17, 6.66, 29.75], [-4.34, 12.23, 28.15], [-9.88, 7.89, 27.28], [-4.31, 12.13, 24.54], [-9.92, 7.71, 23.78], [-6.11, 13.35, 21.75], [-1.43, 1.53, 21.37]], "relaxed_positions_A": [[-1.28, 9.36, 7.77], [-3.82, 12.97, 7.77], [-1.27, 11.97, 7.67], [-3.84, 10.36, 7.66], [-6.38, 6.5, 9.25], [-3.83, 8.38, 9.25], [-5.1, 11.16, 9.82], [-2.55, 11.16, 9.81], [-3.83, 13.43, 10.2], [-1.28, 8.89, 10.2], [-6.38, 5.18, 11.57], [-3.83, 9.69, 11.57], [5.1, 7.44, 11.97], [-7.65, 7.44, 11.96], [-3.83, 12.09, 12.48], [-1.28, 10.23, 12.48], [-6.39, 5.58, 14.09], [-3.82, 9.31, 14.11], [-1.27, 8.24, 14.11], [-8.94, 6.64, 14.1], [-1.28, 10.23, 15.7], [-3.83, 12.1, 15.7], [-5.1, 7.44, 16.28], [-2.56, 7.43, 16.25], [-3.84, 9.73, 16.62], [-6.41, 5.19, 16.59], [-1.34, 8.87, 18.11], [-3.77, 13.45, 18.07], [-5.04, 11.2, 18.44], [-2.54, 11.18, 18.43], [-3.95, 8.44, 18.87], [-6.3, 6.55, 18.83], [-6.39, 9.36, 7.77], [1.28, 5.53, 7.77], [-6.37, 11.97, 7.67], [1.26, 2.92, 7.66], [3.83, 6.5, 9.25], [-8.93, 8.38, 9.25], [-0.0, 3.72, 9.82], [2.55, 3.72, 9.81], [1.28, 5.99, 10.2], [-6.38, 8.89, 10.2], [-6.38, 12.62, 11.57], [1.28, 2.25, 11.57], [-0.0, 7.44, 11.97], [2.55, 7.44, 11.96], [1.28, 4.65, 12.48], [-6.38, 10.23, 12.48], [-6.38, 13.02, 14.11], [1.29, 1.86, 14.09], [-6.36, 8.25, 14.1], [1.27, 6.64, 14.1], [-6.37, 10.26, 15.66], [1.27, 4.67, 15.7], [-10.2, 7.45, 16.27], [-7.65, 7.46, 16.23], [1.31, 2.3, 16.57], [-6.38, 12.61, 16.64], [-6.4, 8.97, 18.0], [1.34, 6.01, 18.06], [-0.02, 3.71, 18.34], [2.52, 3.73, 18.41], [-8.96, 8.48, 18.76], [3.9, 6.42, 18.93], [-1.28, 1.92, 7.77], [-3.82, 5.53, 7.77], [-1.27, 4.53, 7.67], [-3.84, 2.92, 7.66], [-1.27, 6.5, 9.25], [1.27, 8.38, 9.25], [-0.0, 11.16, 9.82], [-2.55, 3.72, 9.81], [-3.83, 5.99, 10.2], [-1.28, 1.45, 10.2], [-1.28, 5.18, 11.57], [1.28, 9.69, 11.57], [-5.1, 7.44, 11.97], [-2.55, 7.44, 11.96], [-3.83, 4.65, 12.48], [-1.28, 2.79, 12.48], [-1.29, 5.58, 14.08], [1.28, 9.3, 14.1], [3.84, 8.23, 14.1], [-3.84, 6.64, 14.1], [-1.26, 2.76, 15.69], [-3.85, 4.64, 15.69], [-0.01, 7.44, 16.28], [2.55, 7.42, 16.24], [1.32, 9.69, 16.61], [-1.3, 5.14, 16.55], [-1.37, 1.42, 18.07], [-3.83, 5.97, 18.11], [-0.03, 11.13, 18.23], [-2.54, 3.72, 18.4], [1.16, 8.44, 18.95], [-1.24, 6.38, 18.73], [-1.79, 4.8, 30.79], [1.19, 5.42, 29.81], [-0.09, 3.56, 28.2], [-0.52, 6.66, 27.34], [-0.1, 3.55, 24.45], [-0.44, 6.83, 24.01], [-1.41, 4.55, 20.63], [-2.1, 7.75, 21.47], [0.77, 8.52, 30.79], [-1.36, 1.7, 29.81], [2.46, 7.28, 28.2], [-3.07, 2.94, 27.34], [2.49, 7.32, 24.75], [-3.16, 2.89, 23.86], [0.78, 8.67, 21.79], [-4.62, 4.31, 21.31], [-5.19, 7.28, 30.79], [-2.21, 7.9, 29.81], [-3.49, 6.04, 28.2], [-3.92, 9.14, 27.34], [-3.43, 6.04, 24.7], [-3.99, 9.08, 23.59], [-5.25, 7.26, 21.27], [-6.29, 10.06, 21.46], [-2.64, 11.0, 30.79], [-4.76, 4.18, 29.81], [-0.94, 9.76, 28.2], [-6.47, 5.42, 27.34], [-1.01, 9.87, 24.56], [-6.3, 5.66, 23.81], [-3.43, 10.38, 20.71], [-8.31, 6.1, 21.37], [-8.59, 9.76, 30.79], [-5.62, 10.38, 29.81], [-6.89, 8.52, 28.2], [-7.32, 11.62, 27.34], [-6.96, 8.51, 24.7], [2.95, 4.34, 23.95], [1.07, 2.81, 20.6], [1.23, 5.7, 21.45], [-6.04, 13.48, 30.79], [-8.17, 6.66, 29.81], [-4.34, 12.24, 28.2], [-9.87, 7.9, 27.34], [-4.31, 12.12, 24.61], [-9.9, 7.67, 23.83], [-6.09, 13.29, 21.68], [-1.41, 1.5, 21.42]], "largest_force_eV_per_A": 0.031}, "notes_on_the_results": {"warnings": ["The joined cell has rearranged, moving an atom of Pd in BaPd by 1.6 Å, and another search could end elsewhere."]}, "run_times": ["structure search with the learned potential PET-MAD and D3 (144 atoms): 363 s on 16 vCPUs (AMD EPYC).", "r²SCAN+rVV10 relaxation of a slab in our DFT code, 6 runs (96 to 144 atoms): 48 to 687 s each on 16 vCPUs (AMD EPYC, Intel Xeon).", "r²SCAN+rVV10 single point of a slab in our DFT code, 3 runs (144 atoms): 171 to 212 s each on 60 vCPUs (AMD EPYC).", "r²SCAN+rVV10 single point of a slab in our DFT code, 3 runs (96 atoms): 54 to 203 s each on 16 vCPUs (AMD EPYC, Intel Xeon).", "r²SCAN+rVV10 relaxation of a slab in our DFT code (48 atoms): 103 s on 16 vCPUs (Intel Xeon).", "r²SCAN+rVV10 single point of a slab in our DFT code (48 atoms): 225 s on 16 vCPUs (AMD EPYC)."]}